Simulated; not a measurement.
{"formula": "Cs4UGe8O20", "space_group": "P2_1/c", "property": "effective masses", "method": {"name": "r²SCAN+U without spin–orbit coupling or phonons, as the bare bands' conductivity masses, averaged over each edge's carriers at 300 K", "program": "The DFT code and BoltzTraP2 26.3.1"}, "notes": ["A carrier's mass is the harmonic mean over directions.", "The distance to the next band is the least at one k-point, among the states within 0.1 eV of the edge.", "A density-of-states mass is that of one band with both spins which would hold as many carriers.", "The moments are held in their order, which a real crystal may have lost at 300 K. Another order, even of nearly the same energy, can halve or double a heavy mass.", "Values are capped at 50 mₑ. A heavier mass is only rough, and the interpolation's noise can make it far too light.", "These masses can depend strongly on the U, and with the same U two codes differed by a quarter in one of our tests. Real carriers in such a crystal may hop as small polarons, which are left out.", "In reality an actinide's 5f bands are much changed by spin–orbit coupling and by correlation, which are left out, so the figures for any edge that is made of them are only a rough guide.", "The remaining notes are on the crystal's structure and ground state.", "The ground state's moments on uranium are the spins alone, without the orbital moments that spin–orbit coupling brings. The real moments on uranium, and their order, may be quite different, or they may vanish.", "In our tests on UO₂, CeO₂ and CeF₃, the gap in r²SCAN+U was about 1 to 3 eV too narrow (against the measured gaps in Chen and Kaltsoyannis, J. Phys. Chem. C 126, 11426, 2022; Lukens et al., Chemical Science, 2023; and Itoh et al., Journal of Luminescence, 2009).", "With spin–orbit coupling a gap in r²SCAN+U is usually too narrow, so it needn't be nearer the real one than the gap without.", "r²SCAN+U can choose the wrong magnetic order, or give one to a crystal that really has none."], "caution": "Some of these results are doubtful; see the notes after them.", "values": {"electron_mass_mₑ": 0.51, "electron_masses_by_direction_mₑ": {"along b": 0.5, "at 11° from the normal to the bc plane": 0.51, "at 11° from c": 0.52}, "electron_density_of_states_mass_mₑ": 0.41, "effective_density_of_conduction_states_at_300_K_per_cm3": 6.6e+18, "conduction_bottom_at": "Γ", "distance_to_the_next_conduction_band_of_its_spin_eV": 0.41, "distance_to_the_conduction_bottom_of_the_other_spin_eV": 0.02, "hole_mass_mₑ": "over 50", "hole_masses_by_direction_mₑ": {"at 15° from a": "over 50", "along b": "over 50", "at 15° from the normal to the ab plane": "over 50"}, "hole_density_of_states_mass_mₑ": 13, "effective_density_of_valence_states_at_300_K_per_cm3": 1.2e+21, "valence_top_at": "Γ", "distance_to_the_next_valence_band_of_its_spin_eV": 0.0, "distance_to_the_valence_top_of_the_other_spin_eV": 2.38}, "structure": {"cell": {"a": 7.483, "b": 12.467, "c": 14.342, "beta": 121.3}, "sites": [["Cs", "4e", 0.3079, 0.0581, 0.8223], ["Cs", "4e", 0.335, 0.0776, 0.3309], ["U", "2a", 0, 0, 0], ["Ge", "4e", 0.036, 0.608, 0.003], ["Ge", "4e", 0.2057, 0.7297, 0.4012], ["Ge", "4e", 0.2457, 0.7235, 0.6956], ["Ge", "4e", 0.3568, 0.2372, 0.0743], ["O", "4e", 0.0669, 0.6531, 0.8913], ["O", "4e", 0.1357, 0.6106, 0.4335], ["O", "4e", 0.1436, 0.1878, 0.478], ["O", "4e", 0.1297, 0.5991, 0.6527], ["O", "4e", 0.1467, 0.7041, 0.2656], ["O", "4e", 0.1661, 0.0056, 0.5873], ["O", "4e", 0.2583, 0.6994, 0.0984], ["O", "4e", 0.2979, 0.1051, 0.0817], ["O", "4e", 0.479, 0.7505, 0.981], ["O", "4e", 0.4841, 0.1996, 0.7035]], "relaxed_in": "r²SCAN+U (U = 1 eV on uranium)", "starting_structure": "a measured one from the Crystallography Open Database"}, "ground_state": {"method": "r²SCAN+U", "program": "dft", "energy_above_hull_meV_per_atom": 0, "magnetic_order": "ferromagnetic", "kind_of_order_is_decided_in_this_method": false}, "notes_on_the_results": {"notes": ["Holes, whose edge lies at Γ: 230 mₑ at 15° from a, 580 along b and 860 at 15° from the normal to the ab plane, with a harmonic mean of 420. Their density-of-states mass, that of one band with both spins which would hold as many carriers as all their valleys do, is 12.9 mₑ. At the edge's own wavevector, the next band of its spin lies 0.01 eV lower. Among the states within 0.1 eV of the edge, that vertical distance falls to zero. The other spin's edge lies about 2.38 eV lower.", "A check of the slopes at some points suggests that the interpolation makes the holes about 12% too heavy.", "The remaining notes are on the crystal's structure and ground state.", "The magnetic order is undecided, since the lowest states are too close to rank with confidence. The spins lie 7.5 Å or more apart and hardly couple, so they would be paramagnetic at all but the lowest temperatures.", "The ground state's band edges weren't searched for again with spin–orbit coupling, so its gap with that may be too wide."], "on_the_method": {"known_error": "We have no test on magnets or on bands as narrow as its holes', whose masses depend strongly on the functional and the U, and whose real carriers often hop as small polarons."}}, "run_times": {"this_property": ["r²SCAN+U single point with band energies, 6 runs (66 atoms, 45 k-points, spin-polarised): from 8.1 min (bands at 5 k-points) to 35 min (bands at 320 k-points) on 16 vCPUs, summing to 1.8 h.", "BoltzTraP2, band interpolation and Boltzmann transport (66 atoms, 8 bands, 299 irreducible k-points): 9 s on 4 vCPUs (Intel Xeon).", "Together these used 30 vCPU-hours."]}}